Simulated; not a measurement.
{"formula": "Cu2P8Se3I2", "space_group": "Pbcm", "property": "refractive index and optical absorption", "method": {"name": "r²SCAN+rVV10 by independent particles, moved to HSE06's gap, without excitons, local fields, phonons or spin–orbit coupling", "program": "dft", "known_error": "In our tests on 54 crystals with direct gaps over 1.2 eV, it missed the refractive index measured below the gap by 3% on average, while Abbe numbers were about a quarter too high, and absorption near the edge was often only half the measured."}, "notes": ["Local fields would lower the index and the absorption most for light polarised perpendicular to its layers. In our tests on four layered semiconductors, that index less the one within the layers was 0.2 to 0.6 too high, so a large birefringence may be half the real one, and a small one many times too small or of the wrong sign. If p, d or f levels of I form a band edge, spin–orbit coupling mixes them, which can brighten a weak or forbidden transition, though not one that parity forbids, and can shrink the spread between polarisations.", "The onsets share the error of HSE06's gap. In our tests on 80 compounds of Cu or Ag, HSE06 missed the measured gap by 0.35 eV on average, and was usually too narrow.", "Coordinates of k are in the reciprocal axes of the conventional cell.", "The remaining notes are on the crystal's structure and ground state.", "r²SCAN+rVV10 puts Cu's and Ag's filled d levels too high, so such a compound's gap is typically 0.6 to 1.1 eV too narrow, and can close."], "caution": "Some of these results are doubtful; see the notes after them.", "structure": {"cell": {"a": 9.112, "b": 12.362, "c": 13.79}, "sites": [["Cu", "4d", 0.0049, 0.1259, 0.25], ["Cu", "4d", 0.1935, 0.4183, 0.25], ["P", "8e", 0.0757, 0.1932, 0.108], ["P", "8e", 0.1856, 0.0689, 0.0191], ["P", "8e", 0.2362, 0.1676, 0.6126], ["P", "8e", 0.4523, 0.2448, 0.5798], ["Se", "4c", 0.9044, 0.25, 0], ["Se", "8e", 0.3986, 0.0786, 0.1065], ["I", "4d", 0.0998, 0.9233, 0.25], ["I", "4d", 0.281, 0.6173, 0.25]], "relaxed_in": "r²SCAN+rVV10", "starting_structure": "a calculated one from the Materials Project"}, "values": {"refractive_index_at_long_wavelengths": 2.63, "electronic_permittivity": 6.94, "refractive_index_at_589_nm": 2.91, "refractive_index_at_589_nm_by_polarisation": {"along a": 2.93, "along b": 2.83, "along c": 2.97}, "birefringence_at_long_wavelengths": 0.087, "birefringence_at_589_nm": 0.141, "abbe_number": null, "onset_of_direct_absorption_at_1_per_μm_eV": 2.35, "onset_above_band_gap_eV": 0.16, "onset_of_direct_absorption_at_10_per_μm_eV": 2.7, "direct_absorption_at_589_nm_per_μm": 0, "efficiency_of_an_ideal_solar_cell_0.5_μm_thick_by_direct_absorption_percent": 14.8}, "ground_state": {"method": "r²SCAN+rVV10", "program": "dft", "energy_above_hull_meV_per_atom": 0, "magnetic_order": "none"}, "notes_on_the_results": {"notes": ["Every transition is moved up by 0.72 eV, which makes the least direct gap 2.22 eV, as in HSE06. The band gap in HSE06 is 2.19 eV, and without phonons nothing is absorbed between the two.", "The transition across r²SCAN+rVV10's least direct gap, at the zone-boundary point k = (0.5, 0, 0), is weak: its Kane energy 2|p|²/m is 0.12 eV, as a mean over polarisations (0.00 along a, 0.35 along b and 0.00 along c). The first transition at that point whose mean Kane energy is 1 eV or more lies 1.19 eV higher.", "Some polarisation reaches 1 per μm at 2.31 eV, and at 2.45 eV all of them do, a spread of 0.14 eV. By axis, it is first reached at 2.31 eV along a, 2.40 eV along b and 2.45 eV along c.", "Up to 9 eV, the mean ε₂, smoothed by 0.1 eV, has peaks of 9.5 at 5.5 eV, 8.1 at 7.5 eV and 7.6 at 8.4 eV.", "The mean index rises by 0.3526 from 656 to 486 nm, for an Abbe number of 5.4, which doesn't count, since the crystal absorbs at or near those wavelengths.", "Sunlight (AM1.5G) offers 10.8 mA/cm² above the band gap of 2.19 eV, of which a film 500 nm thick on a mirror, with no reflection at its front, absorbs 8.5. With only the radiative loss of a perfect absorber with that gap, a film's efficiency would be 14.8%.", "Spin–orbit coupling, which is left out, narrows the least direct gap by 0.19 eV, and may move the onsets by as much. The absorption at 589 nm could then be much stronger."]}, "run_times": {"this_property": ["HSE06 single point with band energies (60 atoms, 4 k-points, bands at 1 k-point): 67 s on 32 vCPUs (Intel Xeon).", "r²SCAN+rVV10 single point with independent-particle optics (60 atoms, 12 k-points, 598 bands, k·p interpolation between the k-points): 3.6 min on 16 vCPUs (Intel Xeon).", "r²SCAN+rVV10 single point with independent-particle optics (60 atoms, 12 k-points, 1 k-point for the optics, 89 empty bands): 96 s on 16 vCPUs (Intel Xeon).", "Together these used 2.0 vCPU-hours."]}}